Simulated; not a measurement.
{"material": "amorphous Zr₉₀La₁₀ oxynitride with 39% N", "nominal_atomic_percent": {"La": 3.8, "N": 24.18, "O": 37.82, "Zr": 34.2}, "how_its_cells_were_made": "The learned potential PET-MAD-S 1.6 cooled 6 melts of about 100 atoms (starting temperature 4000 to 4500 K) at 88 to 890 K/ps, with its pressure corrected to DFT's, to 45% of their starting temperature, and then to 300 K in a few ps. VASP, in r²SCAN+rVV10 without spin, then relaxed each glass's atoms and volume at 0 K. Springs kept the hot anions from pairing. So fast a quench leaves more disorder than a real glass has, and the composition may really crystallise or unmix.", "cell": "Number 5 of 6. One cell's values scatter about the glass's.", "atoms_in_the_cell": {"La": 4, "N": 24, "O": 38, "Zr": 34}, "structure": {"method": "A learned potential's quench, last relaxed in r²SCAN+rVV10 by our DFT code.", "cubic_cell_side_angstrom": 11.086, "positions_angstrom": {"La": [[5.36, 3.29, 2.61], [8.29, 4.72, 4.02], [1.42, 4.11, 1.74], [8.44, 9.3, 10.91]], "N": [[1.35, 5.75, 10.95], [2.37, 9.44, 5.54], [3.08, 6.18, 7.37], [0.36, 6.54, 8.26], [10.13, 5.23, 2.42], [2.72, 8.77, 8.43], [10.85, 8.8, 6.61], [7.88, 2.78, 1.98], [5.06, 3.17, 7.5], [2.13, 3.47, 6.64], [10.74, 2.58, 1.5], [9.12, 2.38, 10.35], [5.55, 0.86, 1.29], [10.01, 7.94, 0.78], [5.11, 10.44, 8.64], [1.82, 0.24, 7.69], [6.96, 8.54, 3.63], [7.76, 0.27, 3.96], [5.21, 8.53, 6.83], [9.89, 10.91, 1.53], [7.96, 8.36, 6.26], [7.2, 0.11, 9.99], [5.19, 1.99, 9.93], [1.74, 1.35, 4.78]], "O": [[4.3, 8.36, 10.62], [9.76, 2.62, 4.44], [7.29, 6.87, 0.42], [8.44, 5.18, 7.87], [6.38, 9.39, 1.18], [9.9, 6.07, 5.32], [9.03, 7.62, 9.13], [2.61, 1.91, 1.87], [6.52, 8.04, 9.27], [4.29, 9.91, 3.52], [10.8, 10.41, 9.98], [4.1, 3.76, 0.66], [0.33, 3.75, 9.05], [4.25, 4.04, 4.67], [7.83, 2.55, 7.77], [9.4, 5.2, 10.3], [10.27, 8.51, 3.57], [1.53, 7.3, 2.4], [6.78, 5.69, 5.62], [1.4, 1.36, 10.23], [6.44, 5.53, 2.78], [9.96, 0.04, 5.24], [10.53, 2.31, 7.04], [1.33, 4.55, 4.13], [1.65, 6.95, 5.0], [3.72, 5.94, 9.99], [7.48, 0.11, 6.96], [2.88, 3.28, 9.41], [4.1, 7.39, 2.04], [4.72, 0.72, 6.46], [1.81, 9.94, 2.75], [4.58, 1.47, 3.96], [3.26, 10.89, 10.89], [6.83, 4.16, 10.4], [5.86, 5.66, 8.47], [4.22, 6.94, 4.66], [1.44, 8.67, 0.01], [7.25, 3.0, 5.33]], "Zr": [[6.98, 1.83, 11.05], [9.68, 7.21, 7.13], [3.4, 1.87, 11.04], [0.61, 2.96, 5.21], [1.6, 7.77, 7.01], [11.06, 6.53, 3.69], [1.42, 2.23, 8.21], [2.98, 5.42, 5.47], [8.74, 9.44, 4.64], [5.96, 1.23, 8.13], [5.24, 10.32, 10.73], [2.89, 8.31, 3.74], [6.15, 7.52, 5.28], [6.08, 10.65, 2.91], [1.7, 10.24, 9.65], [9.21, 1.37, 2.83], [2.88, 0.51, 3.28], [6.16, 7.35, 2.0], [4.9, 4.11, 9.63], [10.75, 6.82, 10.38], [3.77, 10.11, 7.04], [2.81, 7.25, 0.46], [0.08, 9.2, 1.75], [6.73, 4.22, 6.97], [3.88, 2.41, 5.81], [7.51, 6.16, 9.68], [8.56, 1.5, 5.96], [6.87, 9.36, 7.77], [4.46, 7.49, 8.71], [0.75, 10.6, 6.02], [9.46, 3.56, 8.74], [9.27, 3.93, 0.94], [10.57, 1.13, 11.07], [1.91, 5.21, 8.93]]}}, "density": {"method": "The volume that VASP's r²SCAN+rVV10 gave after the learned potential's quench.", "known_error": "It was 4% from the measured density (root mean square) in 45 oxide glasses and dense films.", "g_per_cm3": 5.61}, "thermal_conductivity": {"method": "Calculated by the harmonic theory of Allen and Feldman, in r²SCAN+rVV10 without spin, by our plane-wave PAW DFT code. That relaxed the cell's atoms again at its volume, to 0.003 eV/Å, and found its force constants by perturbation theory, at 500 eV and Γ. They were interpolated to 4×4×4 wavevectors, with the long-ranged forces of the Born charges. A mode's diffusivity sums its couplings to the others by the heat flux, and we gave that sum's delta function a Gaussian's standard deviation of 1.1 meV, which is four spacings of the lower half of the modes. The modes have Bose–Einstein statistics, and the structure is frozen at every temperature. Anharmonicity, the long free paths of sound waves, any electrons' heat and a film's interfaces are left out.", "known_error": "It usually reads low, and it failed its check on films. For about 55 bulk oxide glasses at room temperature, it gave a median 0.8 of the measured value, and 0.65 to 1.1 for eight in ten. About a quarter of those were measured as diffusivities, which we multiplied by our own heat capacities. For 19 oxide and nitride films the median was 0.8 too, but that range was 0.5 to 1.6, and it predicted the changes between one laboratory's films no better than assuming none. In–Zn and In–Ga–Zn oxides read 0.45 to 0.75, and no oxide of Hf or Zr could be checked. Other temperatures are nearly unchecked, and the cold values can be much lower still, as Si₃N₄'s was at 100 K.", "at_300_k_w_per_m_k": 0.951, "along_x_y_and_z_at_300_k_w_per_m_k": [0.946, 0.997, 0.911], "by_temperature_w_per_m_k": {"100 K": 0.48, "150 K": 0.667, "200 K": 0.798, "250 K": 0.889, "300 K": 0.951, "400 K": 1.03, "500 K": 1.07, "600 K": 1.09}}, "dielectric_response": {"method": "Perturbation theory in r²SCAN+rVV10 by our DFT code, on a shifted 2×2×2 mesh, with the ions' part from the harmonic modes at Γ. One soft mode can dominate that part in a cell.", "known_error": "These weren't themselves checked against measurements. In 356 oxide cells both constants were a median 2% above those of a method in VASP, whose static constant erred by about 25% against measured oxides. That one was 1.6 to 1.8 times too high for five of nine films with much La or Zr, and only 0.4 to 0.6 of the four highest measured constants, those of Nb₂O₅, SrTa₂O₆, LaLuO₃ and a bismuth borate.", "electronic_dielectric_constant": 5.94, "static_dielectric_constant": 26.4, "mean_born_charges_e": {"La": 4.32, "N": -3.34, "O": -2.78, "Zr": 4.95}}, "notes_on_the_results": {"remarks": ["1 of the 6 melts showed Bragg peaks at first, and ended amorphous only when cooled again, faster."]}, "run_times": ["r²SCAN+rVV10 relaxation, perturbation theory with a field and Allen–Feldman sums in our DFT code (100 atoms): 632 s on 16 vCPUs (AMD EPYC)."]}